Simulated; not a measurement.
{"formula": "UMn4Al8", "space_group": "I4/mmm", "property": "orbital make-up of the electronic states", "method": {"name": "r²SCAN, with Löwdin's projections of the states", "program": "our DFT code", "known_error": "In our tests on 61 crystals, our DFT code and VASP agreed within 0.05 eV on a centre and 1 point on a share nine times in ten, but another choice of orbitals often changes a share by 10 to 60% of itself, and typically moves a centre by 0.1 eV, or by 0.3 for an early metal's d and 0.7 for a metal's p."}, "notes": ["Our DFT code projects the states on free atoms' orbitals, made orthogonal by Löwdin's method, and our own script averages over energy, so counts and shares are approximate.", "A shell's centre is the mean energy of the middle 80% of its filled states, over all its element's atoms, and its marks are the means around their 10% and 90% points. Its count includes its share of the bonds, so a formally empty shell has one too.", "Energies are from the Fermi level, and states are counted down to −12 eV, or −17 for U 6d and Al 3p. A shell may have gaps between its marks, so its centre is a mean and needn't be a level. Weight in a distant band can pull a mark far out, and the centre too.", "In reality the 5f states of U are much changed by spin–orbit coupling and by correlation, which are left out, so their figures are only a rough guide.", "Densities of states are of both spins, and are converged to about 5%, except beside narrow peaks and in dips. Those at the Fermi level are averaged over about 0.1 eV, so beside a steep edge they take in its tail.", "The rest of the states lies in shells that aren't named, such as most elements' outer s, or in no orbital, as between the atoms. Most metals' empty p shells aren't projected on, so their neighbours' counts and shares take in part of that weight.", "The d shell of U is wide enough to take in part of the neighbours' states, so its weight in the filled states and at the Fermi level can be too high.", "The remaining notes are on the crystal's structure and ground state.", "A partly filled 5f shell has several states in r²SCAN, and a calculation can end in one that is up to 0.1 eV per atom above the lowest, with another gap and another ranking of the magnetic orders. In our tests, r²SCAN's volumes for metals with moments on uranium ran from 4% too small to 7% too large.", "DFT can miss strong correlation in the 5f bands of uranium, so the real states at the Fermi level may be quite different.", "r²SCAN can give a metal moments that are too large, or that the real one lacks, and can choose the wrong order."], "caution": "The crystal's structure or ground state is in some doubt; see the notes after the results.", "structure": {"cell": {"a": 8.833, "c": 5.192}, "sites": [["U", "2a", 0, 0, 0], ["Mn", "8f", 0.25, 0.25, 0.25], ["Al", "8i", 0.3432, 0, 0], ["Al", "8j", 0.2753, 0.5, 0]], "relaxed_in": "r²SCAN", "starting_structure": "a measured one from the Crystallography Open Database"}, "values": {"filled_shells": {"U 6d": {"electrons_per_atom": 3.2, "centre_eV": -2.69, "lower_mark_eV": -6.3, "upper_mark_eV": -0.6}, "U 5f": {"electrons_per_atom": 2.9, "centre_eV": -0.57, "lower_mark_eV": -1.9, "upper_mark_eV": -0.2}, "Mn 3d": {"electrons_per_atom": 5.8, "centre_eV": -2.28, "lower_mark_eV": -4.1, "upper_mark_eV": -0.7}, "Al 3p": {"electrons_per_atom": 2.2, "centre_eV": -3.54, "lower_mark_eV": -7.6, "upper_mark_eV": -0.8}}, "states_at_the_fermi_level_per_eV_per_atom": 0.44, "mean_states_per_eV_per_atom_in_ranges_from_the_fermi_level": {"−1.5 to 0 eV": 0.76, "−0.3 to 0 eV": 0.56, "0 to 0.3 eV": 0.53, "0 to 1.5 eV": 0.63}, "shares_at_the_fermi_level_percent": {"Mn 3d": 43, "Al 3p": 23, "U 5f": 17, "U 6d": 8, "the rest": 10}, "states_at_the_fermi_level_per_eV_per_atom_of_its_element": {"U 6d": 0.43, "U 5f": 0.95, "Mn 3d": 0.61, "Al 3p": 0.16}}, "ground_state": {"method": "r²SCAN", "program": "our DFT code", "energy_above_hull_meV_per_atom": 0, "magnetic_order": "ferrimagnetic"}, "notes_on_the_results": {"notes": ["Within 1.5 eV of the Fermi level the density of states, per eV and atom and averaged over about 0.1 eV, is highest (1.03) at the lower end of that range. Within 1.5 eV of the Fermi level it is lowest (0.44) at the Fermi level.", "The remaining notes are on the crystal's structure and ground state.", "The ground state's moments on uranium are the spins alone, without the orbital moments that spin–orbit coupling brings. The real moments on uranium, and their order, may be quite different, and in many such metals they vanish."]}, "run_times": {"this_property": ["Our DFT code, r²SCAN single point with density of states (13 atoms, 8×8×8 k-mesh, 15×15×15 k-mesh for the density of states, spin-polarised): 54 s on 16 vCPUs (AMD EPYC)."]}}